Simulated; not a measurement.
{"formula": "RbSb", "space_group": "P2_12_12_1", "property": "relaxed structure and ground state", "method": {"name": "vdW-DF3-opt2", "program": "VASP 6.6.1", "in_general": "The crystal is relaxed with density functional theory in VASP, a plane-wave PAW code, using vdW-DF3-opt2, a nonlocal van der Waals functional, with spin. DFT starts from a learned potential's guess (PET-MAD or PET-OMat) where that lies near the starting structure, and from the starting structure too where the guess goes far. A few collinear magnetic orders are tried wherever a moment survives, and the relaxation keeps the starting symmetry unless such an order lowers it. All this is at 0 K, for perfectly ordered crystals, without zero-point energy, spin–orbit coupling or a Hubbard U. VASP gives the energies, forces and stresses, and our own optimiser moves the atoms and the cell, with the stress corrected for the finite cutoff."}, "structure": {"cell": {"a": 7.201, "b": 7.264, "c": 12.757}, "sites": [["Rb", "4a", 0.0916, 0.0996, 0.4184], ["Rb", "4a", 0.1744, 0.3399, 0.7862], ["Sb", "4a", 0.0907, 0.5514, 0.5342], ["Sb", "4a", 0.1755, 0.1671, 0.123]], "relaxed_in": "vdW-DF3-opt2", "starting_structure": "a measured one from the Crystallography Open Database", "before_relaxation": {"space_group": "P2_12_12_1", "cell": {"a": 7.197, "b": 7.315, "c": 12.815}, "sites": [["Rb", "4a", 0.0926, 0.1028, 0.4169], ["Rb", "4a", 0.1744, 0.3443, 0.7866], ["Sb", "4a", 0.0897, 0.5551, 0.5341], ["Sb", "4a", 0.174, 0.1701, 0.1194]]}}, "values": {"volume_Å3_per_atom": 41.7, "density_g_per_cm3": 4.13, "formation_energy_eV_per_atom": -0.455, "band_gap_eV": 0.57, "least_direct_gap_eV": 0.57, "magnetic_order": "none"}, "measured": ["Measured at an unlisted temperature: a = 7.197 Å, b = 7.315 Å and c = 12.815 Å (Zeitschrift für Naturforschung B 34, 1678, 1979; COD 7221396). The relaxed volume is 1.1% smaller. In the measured cell, the relaxed fractional coordinates put every atom within 0.06 Å of its measured place."], "notes_on_the_results": {"notes": ["Relaxed RbSb: space group P2_12_12_1, 16 atoms in the primitive cell, 41.70 Å³ per atom, 4.13 g/cm³", "Neighbours: Rb1 has 6 Sb at 3.60 to 3.85 Å and 2 Rb at 3.98 and 4.00 Å [1 more Sb at 4.25 Å]. Rb2 has 8 Sb (5 at 3.61 to 3.79 and 3 at 4.28 to 4.48 Å) and 6 Rb (2 at 3.98 to 4.00 and 4 at 4.51 to 4.72 Å). Sb1 has 2 Sb at 2.88 and 2.90 Å (117° apart) and 6 Rb at 3.60 to 3.82 Å [1 more Rb at 4.25 Å]. Sb2 has 2 Sb at 2.88 and 2.90 Å (109° apart) and 9 Rb at 3.66 to 4.58 Å.", "Formation energy: −0.455 eV per atom, from bcc Rb (space group Im-3m) and rhombohedral Sb (space group R-3m).", "Magnetism: no moments survive from a start with parallel spins.", "Band gap (vdW-DF3-opt2): 0.57 eV, direct, at Γ."]}, "run_times": {"this_calculation": ["VASP, vdW-DF3-opt2 single point (16 atoms, 8 k-points, spin-polarised, light settings): 2.8 min on 32 vCPUs (Intel Xeon).", "The learned potential PET-OMat, finite-difference Hessian to precondition DFT's relaxation, 2 runs (16 atoms): 8 s each on 4 vCPUs (Intel Xeon).", "VASP, vdW-DF3-opt2 relaxation, 2 runs (16 atoms): 6.5 min (36 k-points, 3 steps) and 13 min (18 k-points, 5 steps) on 32 vCPUs (AMD EPYC).", "VASP, vdW-DF3-opt2 single point with band energies (16 atoms, 36 k-points, bands at 76 k-points): 14 min on 32 vCPUs (AMD EPYC).", "Together these used 19 vCPU-hours."]}}